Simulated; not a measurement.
{"formula": "BaMn3(PO4)3", "space_group": "Imma", "property": "band gap", "method": {"name": "HSE06, without phonons or spin–orbit coupling", "program": "dft", "known_error": "In our tests on 44 magnetic insulators of 3d metals, HSE06 missed the measured gap, mostly an edge of absorption, by 0.7 eV on average, and was usually too wide."}, "notes": ["HSE06 can hold up moments and open a false gap in a compound that is really a metal, as many with one d electron or a mixed valence are.", "Coordinates of k are in the reciprocal axes of the conventional cell.", "The remaining notes are on the crystal's structure and ground state.", "r²SCAN+U can choose the wrong magnetic order, or give one to a crystal that really has none."], "caution": "The crystal's structure or ground state is in some doubt; see the notes after the results.", "structure": {"cell": {"a": 10.407, "b": 14.005, "c": 6.729}, "sites": [["Ba", "4e", 0, 0.25, 0.3871], ["Mn", "4a", 0, 0, 0], ["Mn", "8g", 0.25, 0.6322, 0.25], ["P", "4e", 0, 0.25, 0.8995], ["P", "8g", 0.25, 0.0707, 0.25], ["O", "8h", 0, 0.1598, 0.0263], ["O", "8i", 0.1183, 0.25, 0.7581], ["O", "16j", 0.1381, 0.0018, 0.7999], ["O", "16j", 0.2113, 0.1304, 0.4287]], "relaxed_in": "r²SCAN+U (U = 1.7 eV on Mn)", "starting_structure": "a measured one from the Crystallography Open Database"}, "values": {"band_gap_eV": 1.37, "gap_type": "direct", "valence_top_at": "zone-boundary point k = (0, 1, 0)", "conduction_bottom_at": "zone-boundary point k = (0, 1, 0)", "least_direct_gap_eV": 1.37, "sizes_of_the_largest_moments_within_atomic_spheres_μB": {"Mn": 4.26}}, "ground_state": {"method": "r²SCAN+U", "program": "dft", "energy_above_hull_meV_per_atom": 0, "band_gap_eV": 0.34, "magnetic_order": "ferromagnetic", "kind_of_order_is_decided_in_this_method": false}, "notes_on_the_results": {"notes": ["Both edges belong to the majority spin.", "The conduction bands are as low at Γ, to within 0.01 eV.", "The remaining notes are on the crystal's structure and ground state.", "The magnetic order is undecided, since the lowest states are too close to rank with confidence.", "The gap depends on the order: in r²SCAN+U and on the same k-points, another state, with opposed spins and no net moment, has a gap that is 0.09 eV wider."]}, "run_times": {"this_property": ["HSE06 single point with band energies (38 atoms, 3×3×3 k-mesh, bands at 3 k-points, spin-polarised): 82 s on 32 vCPUs (AMD EPYC)."]}}